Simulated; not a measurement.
{"formula": "ZnAl2VO6", "space_group": "C2/c", "property": "a calculation that gave no result", "of": {"calculation": "magnetocrystalline anisotropy", "settings": {"functional": "r2SCAN", "self-consistent": false}}, "method": {"name": "magnetocrystalline anisotropy, for the crystal as relaxed in r²SCAN+U (U = 1 eV on V)", "program": "dft"}, "notes": ["The remaining notes are on the crystal's structure and ground state.", "r²SCAN+U can choose the wrong magnetic order, or give one to a crystal that really has none.", "A U can give moments to a compound with one d electron that really has none, as it does the metal SrVO₃, and VO₂, whose ions really pair."], "structure": {"cell": {"a": 10.142, "b": 8.097, "c": 5.672, "beta": 111.24}, "sites": [["Zn", "4e", 0, 0.2041, 0.25], ["Al", "8f", 0.2163, 0.0885, 0.7506], ["V", "4e", 0, 0.5977, 0.25], ["O", "8f", 0.0957, 0.3951, 0.1408], ["O", "8f", 0.1431, 0.2877, 0.7383], ["O", "8f", 0.1484, 0.0404, 0.4272]], "relaxed_in": "r²SCAN+U (U = 1 eV on V)", "starting_structure": "a calculated one from the Alexandria database"}, "ground_state": {"method": "r²SCAN+U", "program": "dft", "energy_above_hull_meV_per_atom": 104, "magnetic_order": "ferromagnetic"}, "notes_on_the_results": {"notes": ["The anisotropy is not settled, since second variation couldn't be solved, and self-consistent runs alone aren't made for an order of so low a symmetry. The finest k-mesh has 75 points, with a smearing of 0.05 eV."]}, "run_times": {"this_calculation": ["r²SCAN single point with force-theorem magnetic anisotropy, stopped by an error (20 atoms, 48 k-points, spin-polarised): 28 s on 16 vCPUs (AMD EPYC).", "r²SCAN single point (20 atoms, 48 k-points, spin-polarised): 29 s on 4 vCPUs (AMD EPYC).", "r²SCAN single point (20 atoms, 75 k-points, spin-polarised): 17 s on 16 vCPUs (AMD EPYC).", "pymatgen, Ewald sums of magnetic dipoles: 1 s on 4 vCPUs (AMD EPYC).", "Together these used 14 vCPU-minutes."]}}